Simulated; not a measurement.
{"formula": "SrTiSi2O7", "space_group": "Cmcm", "property": "large polarons", "method": {"name": "r²SCAN, by Fröhlich's model and Feynman's solution of it, from the band masses, the Born charges and the vibrations at Γ", "program": "dft", "known_error": "In our tests on six simple semiconductors and halides, the electrons' coupling lay within 20% of the value that follows from measurements in five (listed by Devreese, arXiv:cond-mat/0004497) and was half of it in CuCl (whose measured phonon we took from memory), and holes, edges of d or f bands and compounds of Pb, Bi or Po weren't tested."}, "notes": ["Masses are in electron masses, at the polar phonons' energy from each band edge, and α is the Fröhlich coupling. The model leaves out short-range forces, which can trap a carrier whatever its α.", "Here k is in the reciprocal vectors of the cell that is given.", "The remaining notes are on the crystal's structure and ground state.", "In a wide-gap oxide of Ti, V, Nb, Ta, Mo or W, the gap in r²SCAN is typically 0 to 15% below the measured edge of absorption, by our tests."], "caution": "Some of these results are doubtful; see the notes after them.", "values": {"electron_frohlich_coupling": 8.63, "electron_polaron_binding_meV": null, "electron_polaron_mass_m_e": null, "hole_frohlich_coupling": 5.51, "hole_polaron_binding_meV": null, "hole_polaron_mass_m_e": null, "mean_longitudinal_polar_phonon_meV": 61}, "structure": {"cell": {"a": 5.352, "b": 14.462, "c": 7.083}, "sites": [["Sr", "4c", 0, 0.3011, 0.25], ["Ti", "4c", 0, 0.6085, 0.25], ["Si", "8f", 0, 0.1092, 0.5251], ["O", "4a", 0, 0, 0], ["O", "4c", 0, 0.4934, 0.25], ["O", "4c", 0, 0.8606, 0.25], ["O", "16h", 0.25, 0.154, 0.0622]], "relaxed_in": "r²SCAN", "starting_structure": "a calculated one from the Materials Project"}, "ground_state": {"method": "r²SCAN", "program": "dft", "energy_above_hull_meV_per_atom": 13, "magnetic_order": "none"}, "notes_on_the_results": {"notes": ["ε∞ is 3.08 and ε₀ is 9.59, and 1/ε∞ − 1/ε₀, as a mean over directions, is 0.220. The longitudinal polar modes that screen most lie between 20 and 135 meV. One mean stands for them only roughly.", "Electrons, at the zone-boundary point k = (0, 1, 0): the conductivity mass is 4.4, and α uses ⟨√m⟩² = 5.8. Summed over the polar modes, α is 8.63, and with a mean phonon of 59 meV the length √(ħ/2mω) is 3.3 Å. The polaron is bound by 640 meV, and its mass is 2600. With the band's anisotropy, the coupling is taken to add to the polaron's mass as α = 14.06 would in a round band. By direction and band, the masses run from about 1.6 to 29 or more, so one mass stands for them only roughly. The polaron's binding and mass count as no value, since so strongly coupled a carrier may well trap itself and hop, which a large polaron's model doesn't describe.", "Holes, at a point near k = (0, 0.16, 0.47): the conductivity mass is 1.9, and α uses ⟨√m⟩² = 2.3, over 2 bands. Summed over the polar modes, α is 5.51, and with a mean phonon of 58 meV the length √(ħ/2mω) is 5.3 Å. The polaron is bound by 355 meV, and its mass is 56. With the band's anisotropy, the coupling is taken to add to the polaron's mass as α = 7.92 would in a round band. The bands' mixing, which is left out, would make the polaron heavier. By direction and band, the masses run from about 0.65 to 69 or more, so one mass stands for them only roughly. The polaron's binding and mass count as no value, since so strongly coupled a carrier may well trap itself and hop, which a large polaron's model doesn't describe."]}, "run_times": {"this_property": ["r²SCAN DFPT Γ-point phonons, permittivity and Born charges with their ground state (22 atoms, 48 k-points, further k-points of its own for the field's response): 2.9 min on 4 vCPUs (Intel Xeon 6975P-C).", "r²SCAN single point with band energies, 2 runs (22 atoms, 48 k-points): 10 s (bands at 56 k-points) and 15 s (bands at 204 k-points) on 16 vCPUs (AMD EPYC).", "r²SCAN single point with band energies (22 atoms, 48 k-points, bands at 1 k-point): 14 s on 4 vCPUs (AMD EPYC).", "Together these used 19 vCPU-minutes."]}}